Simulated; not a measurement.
{"formula": "Nd2Co12P7", "space_group": "P-6", "property": "magnetic moments under pressure", "method": {"name": "r²SCAN, from cells of slightly less and more volume with the shape and atoms relaxed, at 0 K", "program": "our DFT code", "known_error": "In our tests of r²SCAN on three strongly magnetic metals, the net moment's fall with pressure was within 12% of the measured one in two of them, but three times too small in YFe₂, and in 29 crystals whose d ln m/d ln V was 1 or more, another meta-GGA found no magnetic order in half, and typically differed by a factor of two in the rest; none of those tests used our PAW files with 4f in the core."}, "notes": ["The remaining notes are on the crystal's structure and ground state.", "Nd is calculated as trivalent, with its 4f electrons held in the core, so their moment and levels are left out. Its PAW file is pslibrary's, regenerated with an added f projector that was set by agreement with VASP.", "r²SCAN can give a metal moments that are too large, or that the real one lacks, and can choose the wrong order."], "values": {"log_moment_slope_with_log_volume": 1.02, "hydrostatic_bulk_modulus_GPa": 190}, "structure": {"cell": {"a": 8.977, "c": 3.686}, "sites": [["Nd", "1a", 0, 0, 0], ["Nd", "1d", "1/3", "2/3", 0.5], ["Co", "3j", 0.0917, 0.3919, 0], ["Co", "3j", 0.3954, 0.2137, 0], ["Co", "3k", 0.0482, 0.762, 0.5], ["Co", "3k", 0.551, 0.1255, 0.5], ["P", "1e", "2/3", "1/3", 0], ["P", "3j", 0.0742, 0.6366, 0], ["P", "3k", 0.2683, 0.0416, 0.5]], "relaxed_in": "r²SCAN", "starting_structure": "a calculated one from the Materials Project"}, "ground_state": {"method": "r²SCAN", "program": "our DFT code", "energy_above_hull_meV_per_atom": 0, "magnetic_order_without_4f_moments": "ferromagnetic"}, "notes_on_the_results": {"notes": ["With 2% less and more volume (steps of 0.02 in ln V), and the shape and atoms relaxed, in the same magnetic order, the pressure changes by +4.00 and −3.60 GPa, which is a bulk modulus of 190 GPa. Each 1% of volume changes a by 0.31% and c by 0.39%.", "The integral of the spin density's size, which is 0.56 μB per atom, changes by −1.94% when squeezed and by +2.15% when stretched, so d ln m/d ln V is 1.02. The net moment changes by −0.112 and +0.134 μB per formula unit."]}, "run_times": {"this_property": ["Our DFT code, r²SCAN relaxation in a fixed cell, 5 runs (21 atoms, 504 k-points, spin-polarised): from 83 s (2 steps) to 3.8 min (3 steps) on 16 vCPUs (Intel Xeon), summing to 15 min."]}}